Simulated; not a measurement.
{"formula": "Sr4BiI5", "space_group": "C2/m", "property": "point defect", "of": {"defect": "I on Bi's site"}, "method": {"name": "HSE06 supercell at one k-point, with the atoms held where r²SCAN+rVV10 left them after a search in PBEsol, and corrected for its size", "program": "VASP 6.6.1, with our DFT code for the band gap and the permittivities, and pydefect 0.10.1 for the correction"}, "notes": ["Charges from +2 to 0 were calculated, in a supercell of 50 atoms whose images lie 12.5 Å apart. There, at one mean-value k-point, away from Γ, VASP relaxed ten defect structures with PBEsol, and then, with r²SCAN+rVV10, the best at each charge that the defect held. A relaxation stops, often at its first step in the second functional, once it is predicted to gain under 4 meV more in the first or 8 meV in the second, and that gain is counted. One that runs out of steps may have up to 50 meV left. The size correction (after Kumagai and Oba) uses a static permittivity of 6.2 to 8.0 by axis.", "Only the nearest neighbours are listed, so longer bonds may be left out.", "The remaining notes are on the crystal's structure and ground state.", "Without spin–orbit coupling, the gap in r²SCAN+rVV10 of a compound of Pb, Bi or Po can be far wider than the real one, as it is in PbTe and Bi₂Te₃.", "With spin–orbit coupling a gap in r²SCAN+rVV10 is usually too narrow, so it needn't be nearer the real one than the gap without."], "caution": "Some of these results are doubtful; see the notes after them.", "structure": {"cell": {"a": 20.584, "b": 4.78, "c": 9.294, "beta": 106.03}, "sites": [["Sr", "4i", 0.1651, 0, 0.1063], ["Sr", "4i", 0.4955, 0, 0.7559], ["Bi", "2a", 0, 0, 0], ["I", "2c", 0, 0, 0.5], ["I", "4i", 0.3322, 0, 0.1509], ["I", "4i", 0.3278, 0, 0.6485]], "relaxed_in": "r²SCAN+rVV10", "starting_structure": "a calculated one from the Open Quantum Materials Database"}, "values": {"host_band_gap_eV": 1.99, "stable_charges": null, "transition_levels": [{"charges": "+2/+1", "above_valence_band_eV": null, "below_conduction_band_eV": null}, {"charges": "+1/0", "above_valence_band_eV": null, "below_conduction_band_eV": null}]}, "ground_state": {"method": "r²SCAN+rVV10", "program": "our DFT code", "energy_above_hull_meV_per_atom": 7, "magnetic_order": "none"}, "repeats": [{"of": "the study of a defect in HSE06", "report": ["Where the record gives no value, any figure that this repeat has for it isn't a value either.", "Our DFT code repeated one HSE06 run for each charge that counts, on the structure that was picked from VASP's runs, with its own PAW files. Counting from the valence-band top, it has (+2/+1) not settled (not settled); (+1/0) not settled (not settled). VASP's values are in brackets. The gap, the step from the supercell's k-point to the true valence-band top and the permittivity weren't repeated. Our DFT code's orbitals weren't examined, so VASP's runs decide which states count.", "The repeat doesn't remove any doubt that the notes give."], "run_times": {"this_calculation": ["Our DFT code, HSE06 single point, 2 runs (50 atoms, 1 k-point): 2.8 min (charged cell) and 3.1 min on 16 vCPUs (Intel Xeon).", "pydefect, finite-size charge corrections: 2 s on 4 vCPUs (Intel Xeon).", "Our DFT code, r²SCAN+rVV10 single point with band energies (10 atoms, 48 k-points, bands at 26 k-points): 10 s on 16 vCPUs (Intel Xeon).", "Together these used 98 vCPU-minutes."]}}], "notes_on_the_results": {"notes": ["VASP then ran HSE06 on two of the defect's structures and on the perfect cell, with the atoms held. Those are the states that were stable in r²SCAN or might become so, and the hybrid hasn't tested any other charge. The valence-band top is the perfect cell's highest level, moved by r²SCAN's step from its k-point to the true top, and the gap of 2.0 eV is HSE06's by our DFT code. These values leave out spin–orbit coupling, which narrows the ground state's gap by 0.28 eV.", "As the Fermi level rises through the gap, the defect's charge seems to go from +2 to +1, then 0. (+2/+1) isn't settled: at a charge of +1, no state was found that holds its electron, but with a calculated band mass of 0.42 free-electron masses that would be bound too tightly for a hydrogen-like model. (+1/0) isn't settled: at a charge of +1, no state was found that holds its electron, but with a calculated band mass of 0.42 free-electron masses that would be bound too tightly for a hydrogen-like model. It isn't known whether the defect can turn negative.", "Counting from the valence-band top, the study from r²SCAN+rVV10's energies, in the same gap, has (+2/+1) not settled; (+1/0) not settled. Not all of that study's levels are settled.", "At a charge of +2, it has 6 Sr at 3.43 to 3.60 Å, where Bi had 6 Sr at 3.28 Å.", "In HSE06 some of the charge is in a band at a charge of +1, so that state is left out.", "These further numbers aren't settled. A state at a charge of +1 isn't counted, since some of the charge is in a band. If it is counted, then by HSE06's own states, at +2 and +1, (+2/+1) lies 0.47 eV below the conduction-band bottom. The energy of so spread an electron depends on the cell. At its one k-point, the perfect crystal's lowest empty level lies 0.21 eV above the conduction-band bottom, and the electron gains up to 0.06 eV by exchange with itself."], "on_the_method": {"known_error": "This sort of defect wasn't checked systematically, but donors' levels deeper than 0.1 eV were 0.3 eV from measured ones on average, and anion vacancies' 0.5 eV."}}, "run_times": {"this_property": ["Our DFT code, r²SCAN single point, 2 runs (10 atoms): 7 s (24 k-points) and 32 s (96 k-points) on 4 vCPUs.", "Our DFT code, r²SCAN single point with band energies (10 atoms, 24 k-points, bands at 74 k-points): 14 s on 16 vCPUs (Intel Xeon).", "Our DFT code, r²SCAN single point with band energies, 2 runs (10 atoms): 13 s (48 k-points, bands at 4 k-points) and 30 s (24 k-points, bands at 37 k-points) on 4 vCPUs (Intel Xeon).", "Our DFT code, HSE06 single point with band energies (10 atoms, 30 k-points, bands at 2 k-points): 2.5 min on 16 vCPUs (Intel Xeon).", "Our DFT code, r²SCAN DFPT Γ-point phonons, permittivity and Born charges with their ground state (10 atoms, 36 k-points, further k-points of its own for the field's response): 2.2 min on 16 vCPUs (Intel Xeon).", "pydefect, finite-size charge corrections, 8 runs: 2 to 3 s each on 4 vCPUs, summing to 18 s.", "Its runs, timed or not, include those on the perfect crystal, and the semilocal search for the defect's structures."]}}